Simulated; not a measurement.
{"formula": "Rh5Al6", "space_group": "Immm", "property": "surface energy and work function", "of": {"face": "(0 1 1)", "termination": "Al, with Rh at 0.48 Å and Al at 0.82 Å beneath it as cut"}, "method": {"name": "r²SCAN on a slab", "program": "dft", "known_error": "In our r²SCAN tests, work functions were 0.2 eV too low on average and up to 0.7 (37 faces of 16 crystals), and five elements' mean surface energies within 21% of measurement; compounds' are untested."}, "notes": ["The surface stress is rough: in our test on one face of a metal, it went from 0.8 to 1.9 N/m with the mesh and the thickness.", "The cut breaks 27.3 Rh–Al (2.54 to 2.62 Å), 10.2 Al–Al (2.73 to 2.82 Å) and 6.8 Rh–Rh (2.91 Å) bonds per nm², for the two new faces together.", "The slab is bare and stoichiometric. A learned potential (PET-OMat) chose its cut and starting positions, from which r²SCAN relaxed it. A reconstruction may have been missed, and no other thickness was tried."], "structure": {"cell": {"a": 4.212, "b": 5.816, "c": 12.64}, "sites": [["Rh", "2a", 0, 0, 0], ["Rh", "4i", 0, 0, 0.3292], ["Rh", "4j", 0.5, 0, 0.1619], ["Al", "4h", 0, 0.2344, 0.5], ["Al", "8l", 0, 0.2576, 0.1632]], "relaxed_in": "r²SCAN", "starting_structure": "a calculated one from the Alexandria database", "slab": {"atoms": 22, "thickness_A": 10.6, "surface_cell": {"a": 4.21, "b": 7.27, "gamma": 73.2}}}, "values": {"surface_energy_J_per_m2": 2.04, "work_function_eV": 4.07, "tensile_surface_stress_averaged_over_directions_N_per_m": 0.9, "outer_atoms_move_out_from_slab_middle_A": {"Al": -0.13}}, "ground_state": {"method": "r²SCAN", "program": "dft", "energy_above_hull_meV_per_atom": 24, "magnetic_order": "none"}, "run_times": {"this_property": ["The learned potential PET-OMat, first guess at the structure, which DFT may not use (11 atoms): 7 s on 4 vCPUs (Intel Xeon).", "The learned potential PET-OMat, screening and relaxations of candidate slabs, 3 runs (at most 112 atoms): from 34 s (1 face) to 3.6 min (15 faces) on 16 vCPUs, summing to 4.8 min.", "r²SCAN relaxation in a fixed cell, 3 runs (cell with vacuum, 5 steps): from 22 s (22 atoms, 45 k-points) to 29 s (22 atoms, 63 k-points) on 16 vCPUs, summing to 76 s.", "r²SCAN single point, 6 runs: from 12 s (22 atoms, 130 k-points, cell with vacuum) to 55 s (55 atoms, 50 k-points, cell with vacuum) on 16 vCPUs, summing to 3.1 min.", "Together these used 2.4 vCPU-hours.", "These runs were for 3 cuts of its faces together."]}}